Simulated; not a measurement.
{"formula": "V3Ni", "space_group": "Pm-3n", "property": "core-level shift in X-ray photoemission", "of": {"line": "V 2p", "reference": "vanadium, in space group 229"}, "method": {"name": "r²SCAN without spin–orbit coupling, with a core electron lifted to the Fermi level on one atom in a supercell of 32 atoms, and the valence electrons relaxed (ΔSCF). Our own script subtracts the reference crystal's result", "program": "VASP 6.6.1", "known_error": "Our only tests on magnets were ten lines of Fe, Co, Ni, NiO, Co₃Sn₂S₂, CuBi₂O₄ and VN (to which r²SCAN gives moments), of which divalent Cu's lay 1.5 eV below the measured one, and the others from 0.7 below to 0.4 above, while in ionic oxides without moments most lines were about 1 eV too high."}, "notes": ["A positive shift is a higher binding energy than the reference's. The initial-state part is from the level's depth in the ground state, and the screening part is positive where the hole is screened less well than in the reference. Satellites, vibrations and surfaces are left out.", "The level's depth is from the crystal's own cell, and the screening part from two runs of the supercell with the same settings, with the hole and without. There the hole's atom is a species of its own, and the others may have softer PAW files.", "The reference was calculated at its measured structure."], "caution": "The crystal's structure or ground state is in some doubt; see the notes after the results.", "values": {"binding_energy_from_the_fermi_level_eV": 512.48, "binding_energy_shift_eV": 0.38, "initial_state_part_eV": 0.36, "screening_part_eV": 0.02, "counted_from": "the Fermi level", "reference_counted_from": "the Fermi level"}, "structure": {"cell": {"a": 4.641}, "sites": [["V", "6c", 0.25, 0, 0.5], ["Ni", "2a", 0, 0, 0]], "relaxed_in": "r²SCAN", "starting_structure": "a calculated one from the Materials Project"}, "ground_state": {"method": "r²SCAN", "program": "our DFT code", "energy_above_hull_meV_per_atom": 0, "magnetic_order": "antiferromagnetic"}, "notes_on_the_results": {"notes": ["The spins were started in the crystal's antiferromagnetic order. The reference, vanadium, is calculated with no moments allowed, so any shift includes what the moments themselves do. The calculated moment on V, if it is real, would split the line into a multiplet. That is left out, since the level is averaged over both spins, so a spectrum's tallest peak may lie elsewhere.", "The remaining notes are on the crystal's structure and ground state.", "DFT often gives a metal weak moments that the real one lacks, so this one's may not be real."]}, "run_times": {"this_property": ["VASP, r²SCAN ground state with its core levels, 2 runs: 14 s (1 atom, 25×25×25 k-mesh) and 7.8 min (8 atoms, 864 k-points, spin-polarised) on 16 vCPUs (AMD EPYC).", "VASP, r²SCAN ΔSCF core-level binding energy from a ground state and a core-hole run, 2 runs (4×4×4 k-mesh): 2.9 min (27 atoms) and 14 min (32 atoms, spin-polarised) on 16 vCPUs (AMD EPYC).", "Together these used 6.7 vCPU-hours.", "Its runs, timed or not, include those on its reference."]}}